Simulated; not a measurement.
{"material": "LaB₆ on 6H-SiC(0001)", "family": "contacts to silicon carbide", "design": {"semiconductor": "6H-SiC", "face": "(0001)", "contact": "LaB6"}, "name": "LaB₆ on 6H-SiC(0001)", "semiconductor": "6H-SiC", "semiconductor_face": "(0001)", "contact": "LaB6", "contact_structure": "relaxed from COD 2104747", "contact_space_group": "Pm-3m", "spin": "none, so any magnetic order is left out", "terminating_element": null, "segregated_element": null, "method": "Periodic cells of alternating semiconductor and contact, each with two interfaces and its own orientation of the contact, which takes the strain. The learned potential PET-MAD chose each cell's endings and arrangement. Our DFT code then relaxed all but the semiconductor's middle in r²SCAN (PAW, 480 eV). A barrier joins r²SCAN's Fermi level to the bulk's HSE06 band edges through the electrostatic potential in that middle, with spin–orbit coupling in the valence edge. It is the named face's, and the interface energy is the mean of that face's and the opposite one's. The interface energy is against the bulk semiconductor and the strained contact, whose strain energy is the learned potential's, at the chemical potentials given, which are in the middle of any range that is left free, and against the pure element for any added atoms. That with no reservoir has each cell at the potentials that favour it least, of those that the two crystals allow. A relaxation has settled once its forces are under 0.12 eV/Å and the next step promises under 0.03 eV, or once they are under 0.35 eV/Å and two steps have gained under 0.03 eV.", "check_against_measurements": {"summary": "This method failed its comparison with measurements on such contacts. Against 8 published barriers of cleanly laid or reacted contacts on bare 6H-SiC, it was 0.39 eV off (root mean square), and 0.18 eV too high on average. Seven more, on oxygen-covered 3C-SiC, were 0.71 eV too low. Over all 15, the difference between two contacts was 0.51 eV off, which is worse than the 0.41 eV of predicting none, and had the right sign in only 12 of 23 pairs that differ by 0.2 eV or more. Most compounds, and interface energies, are unchecked. The calculated gaps are 0.11 to 0.14 eV under the measured ones in Hara's thesis (Kyoto University). So these values are this method's, and aren't known to be a real contact's.", "properties": {}}, "notes": ["with one cell, the barrier is that of the arrangement found, and another search could give a different one", "on this polar face the barrier is rough, as the potential's slope in the semiconductor's middle is followed in a straight line to the face", "every interface is clean and at 0 K; the search lets the outer 3 to 4 Å of each crystal mix, which for a reactive metal can take up most or all of the contact, as that may be only 11 Å thick", "the search is short and can miss the lowest arrangement, and the barriers have no image lowering or band bending", "the k-mesh is shifted to leave out the zone's centre, so states at a band's very edge aren't sampled; a negative barrier means that the Fermi level lies in the band, and its size is rough", "VASP supplied the band edges' small steps from the k-mesh to the true extrema, and the spin–orbit shift", "the search could add or remove outer atoms, so the element that meets the contact needn't be the one that usually ends this face"], "caution": "Some of these results are doubtful; see the notes after them.", "electron_barrier_eV": -0.91, "hole_barrier_eV": 3.82, "hse06_band_gap_eV": 2.91, "interface_energy_J_per_m2": 2.94, "interface_energy_with_no_reservoir_J_per_m2": 3.2, "values_are": "means over the cells", "cells_without_a_result": 0, "barrier_standard_error_eV": 0.27, "barrier_standard_error_is": "from the 0.27 eV by which such a contact's cells usually scatter", "chemical_potentials_against_the_elements_eV": {"Si": -0.36, "C": -0.36, "La": -2.2, "B": -0.37}, "cells": [{"contact_face": "(111)", "contact_strains_percent": [4.8, 4.8], "area_angstrom2": 32.8, "formula": "C36B33La6Si36", "electron_barrier_eV": -0.91, "hole_barrier_eV": 3.82, "interface_energy_J_per_m2": 2.94, "rough_electron_barrier_at_the_opposite_face_eV": 2.82, "k_mesh": [6, 6, 1], "largest_force_eV_per_angstrom": 0.122, "relaxation_settled": true, "thickest_mixed_layer_angstrom": 0.0, "contact_atoms": 39, "contact_atoms_over_3.6_angstrom_from_the_semiconductors": 28, "structure_from_the_learned_potential": {"lattice_angstrom": [[6.153, 0.0, 0.0], [-3.077, 5.329, 0.0], [-0.016, 1.772, 36.384]], "species": ["B", "B", "B", "B", "B", "B", "La", "B", "B", "B", "La", "B", "B", "B", "C", "C", "C", "C", "Si", "Si", "Si", "Si", "C", "C", "C", "C", "Si", "Si", "Si", "Si", "C", "C", "C", "C", "Si", "Si", "Si", "Si", "C", "C", "C", "C", "Si", "Si", "Si", "Si", "C", "C", "C", "C", "Si", "Si", "Si", "Si", "C", "C", "C", "C", "Si", "Si", "Si", "Si", "C", "C", "C", "C", "Si", "Si", "Si", "Si", "C", "C", "C", "C", "Si", "Si", "Si", "Si", "Si", "C", "C", "C", "C", "Si", "Si", "Si", "La", "B", "B", "B", "B", "B", "B", "La", "B", "B", "B", "B", "B", "B", "La", "B", "B", "B", "B", "B", "B", "La", "B", "B", "B"], "cartesian_positions_angstrom": [[-1.539, 5.173, -15.49], [2.443, 1.413, -15.488], [0.633, 1.415, -15.487], [-1.539, 3.708, -14.546], [-0.632, 2.145, -14.543], [3.711, 2.144, -14.544], [1.541, 4.427, -14.466], [4.616, 1.626, -13.107], [-0.642, 3.181, -13.105], [3.72, 3.182, -13.104], [1.54, 0.878, -12.757], [0.512, 3.852, -11.948], [4.613, 0.287, -11.951], [2.564, 3.854, -11.949], [0.051, 3.58, -10.414], [4.614, 0.827, -10.415], [3.024, 3.582, -10.414], [1.538, 0.887, -10.318], [3.07, 1.771, -9.821], [0.005, 1.77, -9.821], [-1.54, 4.446, -9.82], [1.537, 4.439, -9.677], [-0.012, 1.781, -7.889], [3.086, 1.782, -7.89], [-1.54, 4.429, -7.888], [1.537, 4.44, -7.81], [0.008, 0.005, -7.248], [1.537, 2.651, -7.25], [3.065, 0.005, -7.249], [-1.54, 2.664, -7.252], [0.003, 0.002, -5.34], [4.614, 2.664, -5.343], [3.071, 0.002, -5.342], [1.537, 2.659, -5.342], [1.537, 4.44, -4.733], [3.076, 1.776, -4.726], [-1.539, 4.44, -4.726], [-0.001, 1.776, -4.726], [1.538, 4.441, -2.831], [3.077, 1.776, -2.831], [-1.538, 4.441, -2.831], [0.0, 1.776, -2.831], [0.0, 3.553, -2.204], [1.538, 0.888, -2.204], [3.077, 3.553, -2.204], [4.615, 0.888, -2.204], [0.0, 3.553, -0.317], [1.538, 0.888, -0.317], [3.077, 3.553, -0.317], [4.615, 0.888, -0.317], [0.0, 0.0, 0.314], [4.615, 2.664, 0.314], [3.077, 0.0, 0.314], [1.538, 2.664, 0.314], [0.0, 0.0, 2.206], [4.615, 2.664, 2.206], [3.077, 0.0, 2.206], [1.538, 2.664, 2.206], [0.0, 3.553, 2.831], [1.538, 0.888, 2.831], [3.077, 3.553, 2.831], [4.615, 0.888, 2.831], [-0.006, 3.557, 4.75], [1.538, 0.881, 4.75], [3.083, 3.557, 4.751], [4.615, 0.888, 4.723], [1.538, 4.447, 5.328], [3.082, 1.774, 5.326], [-1.538, 4.441, 5.358], [-0.005, 1.774, 5.327], [3.075, 1.779, 7.221], [0.002, 1.778, 7.222], [1.538, 4.44, 7.223], [-1.538, 4.442, 7.433], [1.539, 2.665, 7.843], [4.615, 2.575, 7.856], [6.076, 0.046, 7.856], [3.155, 0.047, 7.857], [-1.535, 4.443, 9.559], [1.537, 2.666, 9.689], [3.116, 0.024, 9.811], [4.614, 2.623, 9.813], [6.116, 0.021, 9.811], [0.059, 1.812, 10.473], [3.016, 1.813, 10.476], [1.538, 4.372, 10.476], [-1.566, 4.424, 12.387], [0.622, 2.138, 12.417], [1.529, 3.707, 12.418], [2.438, 2.139, 12.42], [1.528, 1.596, 13.848], [0.603, 3.195, 13.847], [2.447, 3.193, 13.851], [4.605, 0.859, 14.427], [1.524, 0.167, 14.862], [3.683, 3.912, 14.864], [-0.635, 3.911, 14.862], [-1.552, 3.392, 16.273], [-0.645, 4.962, 16.273], [-2.462, 4.965, 16.275], [1.54, 2.628, 16.713], [4.598, 1.928, 17.174], [3.699, 0.37, 17.175], [5.5, 0.37, 17.177], [1.523, 5.184, 18.606], [-0.66, 1.406, 18.604], [3.702, 1.407, 18.603], [-1.54, 4.402, 19.097], [1.521, 3.708, 19.489], [0.619, 2.146, 19.487], [2.423, 2.145, 19.487]]}, "structure_relaxed_in_r2scan": {"lattice_angstrom": [[6.153, 0.0, 0.0], [-3.077, 5.329, 0.0], [-0.002, 1.777, 36.391]], "species": ["B", "B", "B", "B", "B", "B", "La", "B", "B", "B", "La", "B", "B", "B", "C", "C", "C", "C", "Si", "Si", "Si", "Si", "C", "C", "C", "C", "Si", "Si", "Si", "Si", "C", "C", "C", "C", "Si", "Si", "Si", "Si", "C", "C", "C", "C", "Si", "Si", "Si", "Si", "C", "C", "C", "C", "Si", "Si", "Si", "Si", "C", "C", "C", "C", "Si", "Si", "Si", "Si", "C", "C", "C", "C", "Si", "Si", "Si", "Si", "C", "C", "C", "C", "Si", "Si", "Si", "Si", "Si", "C", "C", "C", "C", "Si", "Si", "Si", "La", "B", "B", "B", "B", "B", "B", "La", "B", "B", "B", "B", "B", "B", "La", "B", "B", "B", "B", "B", "B", "La", "B", "B", "B"], "cartesian_positions_angstrom": [[-1.538, 5.173, -15.462], [2.438, 1.404, -15.462], [0.637, 1.404, -15.462], [-1.538, 3.704, -14.547], [-0.635, 2.139, -14.548], [3.71, 2.138, -14.546], [1.538, 4.44, -14.469], [4.615, 1.619, -13.098], [-0.638, 3.179, -13.097], [3.713, 3.18, -13.097], [1.546, 0.878, -12.707], [0.52, 3.859, -11.972], [4.624, 0.271, -11.973], [2.558, 3.868, -11.972], [0.053, 3.583, -10.424], [4.615, 0.825, -10.424], [3.023, 3.583, -10.422], [1.538, 0.888, -10.314], [3.07, 1.772, -9.816], [0.006, 1.771, -9.816], [-1.539, 4.449, -9.814], [1.538, 4.441, -9.669], [-0.011, 1.783, -7.886], [3.088, 1.783, -7.886], [-1.538, 4.428, -7.886], [1.538, 4.441, -7.812], [0.008, 0.005, -7.253], [1.538, 2.654, -7.253], [3.068, 0.006, -7.254], [-1.538, 2.664, -7.253], [0.005, 0.003, -5.342], [4.615, 2.665, -5.339], [3.072, 0.003, -5.342], [1.538, 2.659, -5.342], [1.538, 4.441, -4.741], [3.077, 1.776, -4.732], [-1.538, 4.441, -4.732], [0.0, 1.776, -4.732], [1.538, 4.441, -2.831], [3.077, 1.776, -2.831], [-1.538, 4.441, -2.831], [0.0, 1.776, -2.831], [0.0, 3.553, -2.204], [1.538, 0.888, -2.204], [3.077, 3.553, -2.204], [4.615, 0.888, -2.204], [0.0, 3.553, -0.317], [1.538, 0.888, -0.317], [3.077, 3.553, -0.317], [4.615, 0.888, -0.317], [0.0, 0.0, 0.314], [4.615, 2.664, 0.314], [3.077, 0.0, 0.314], [1.538, 2.664, 0.314], [0.0, 0.0, 2.206], [4.615, 2.664, 2.206], [3.077, 0.0, 2.206], [1.538, 2.664, 2.206], [0.0, 3.553, 2.831], [1.538, 0.888, 2.831], [3.077, 3.553, 2.831], [4.615, 0.888, 2.831], [-0.007, 3.556, 4.745], [1.537, 0.88, 4.746], [3.083, 3.557, 4.746], [4.614, 0.888, 4.724], [1.537, 4.442, 5.335], [3.076, 1.776, 5.337], [-1.538, 4.44, 5.357], [-0.002, 1.776, 5.336], [3.07, 1.78, 7.218], [0.001, 1.778, 7.218], [1.537, 4.437, 7.217], [-1.54, 4.441, 7.43], [1.535, 2.665, 7.845], [4.612, 2.556, 7.889], [6.057, 0.054, 7.89], [3.169, 0.055, 7.888], [-1.541, 4.443, 9.585], [1.535, 2.665, 9.675], [3.114, 0.024, 9.82], [4.612, 2.62, 9.822], [6.11, 0.024, 9.821], [0.068, 1.819, 10.51], [3.002, 1.818, 10.506], [1.534, 4.359, 10.511], [-1.543, 4.434, 12.436], [0.647, 2.144, 12.444], [1.54, 3.692, 12.446], [2.442, 2.14, 12.444], [1.542, 1.589, 13.928], [0.605, 3.196, 13.928], [2.467, 3.189, 13.929], [4.621, 0.88, 14.464], [1.536, 0.167, 14.893], [3.695, 3.906, 14.895], [-0.619, 3.904, 14.894], [-1.536, 3.394, 16.335], [-0.636, 4.956, 16.334], [-2.448, 4.962, 16.328], [1.537, 2.656, 16.665], [4.611, 1.927, 17.211], [3.709, 0.365, 17.211], [5.515, 0.364, 17.209], [1.539, 5.178, 18.648], [-0.642, 1.399, 18.648], [3.717, 1.402, 18.649], [-1.546, 4.445, 19.099], [1.536, 3.698, 19.498], [0.638, 2.142, 19.498], [2.437, 2.142, 19.5]]}}], "notes_on_the_results": {"notes": ["at electron barriers under 0.04 eV the Fermi level is inside r²SCAN's own conduction band, whose electrons may hold the barrier up", "the search could add or remove atoms at the chemical potentials given, as if from a reservoir, and the interface energy includes what that gained; had the two crystals been their only source, with pure elements left over, the same cells would give 3.20 J/m², or less if those elements reacted in turn"]}, "run_times": ["structure search with the learned potential PET-MAD (111 atoms): 729 s on 16 vCPUs (AMD EPYC).", "r²SCAN relaxation in our DFT code (111 atoms): 418 s on 16 vCPUs (Intel Xeon).", "r²SCAN single point in our DFT code (111 atoms): 159 s on 16 vCPUs (AMD EPYC)."]}